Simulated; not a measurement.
{"formula": "Ca2ZnN2", "space_group": "I4/mmm", "property": "electric field gradients and quadrupole couplings", "method": {"name": "r²SCAN", "program": "dft", "known_error": "In our tests on 74 crystals, 83 quadrupole couplings of various elements lay typically 10% from the measured ones, and within 25% four times in five, though small ones can be far off."}, "notes": ["The gradients are for atoms at rest. Vzz is the tensor's principal value of largest size. A coupling is the size of eQVzz/h, for the isotope's tabulated quadrupole moment Q (Stone, IAEA, INDC(NDS)-0833, 2021)."], "values": {"sites": {"Ca": {"Vzz_1e21_V_per_m2": 4.54, "asymmetry": 0.0, "isotope": "43Ca", "quadrupole_coupling_size_MHz": 4.48, "highest_NQR_line_MHz": 0.96}, "Zn": {"Vzz_1e21_V_per_m2": -21.2, "asymmetry": 0.0, "isotope": "67Zn", "quadrupole_coupling_size_MHz": 62.5, "highest_NQR_line_MHz": 18.8}, "N": {"Vzz_1e21_V_per_m2": 3.4, "asymmetry": 0.0, "Vzz_axis": "along c (towards a neighbouring Zn)", "isotope": "14N", "quadrupole_coupling_size_MHz": 1.68, "highest_NQR_line_MHz": 1.26}}}, "structure": {"cell": {"a": 3.572, "c": 12.503}, "sites": [["Ca", "4e", 0, 0, 0.3369], ["Zn", "2a", 0, 0, 0], ["N", "4e", 0, 0, 0.1456]], "relaxed_in": "r²SCAN", "starting_structure": "a measured one from the Crystallography Open Database"}, "ground_state": {"method": "r²SCAN", "program": "dft", "energy_above_hull_meV_per_atom": 0, "magnetic_order": "none"}, "notes_on_the_results": {"notes": ["By Löwdin's projections, N's p orbital along the axis of Vzz holds 1.40 electrons, and the two across it 1.54 each on average. These counts move charge from anions to cations, so they compare only between sites with like neighbours, and to about 0.03 electron. So small an imbalance says little about the gradient.", "The remaining notes are on the crystal's structure and ground state.", "At its size, the gap in r²SCAN is typically 20 to 40% too narrow, by our tests, and can be under half the real one."]}, "run_times": {"this_property": ["r²SCAN single point with electric field gradients (5 atoms, 512 k-points): 5 s on 4 vCPUs (AMD EPYC).", "r²SCAN single point (5 atoms, 512 k-points): 7 s on 4 vCPUs (Intel Xeon).", "Together these used 48 vCPU-seconds."]}}